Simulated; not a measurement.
{"formula": "InAlSb2", "space_group": "R3m", "property": "electric field gradients and quadrupole couplings", "method": {"name": "r²SCAN+rVV10", "program": "dft", "known_error": "In our tests on 74 crystals, 83 quadrupole couplings of various elements lay typically 10% from the measured ones, and within 25% four times in five, though small ones can be far off."}, "notes": ["The gradients are for atoms at rest. Vzz is the tensor's principal value of largest size. A coupling is the size of eQVzz/h, for the isotope's tabulated quadrupole moment Q (Stone, IAEA, INDC(NDS)-0833, 2021). A site's number counts its element's sites in the structure's order.", "Spin–orbit coupling is left out, which can move the gradients at and beside In and Sb. In our tests it moved some heavy elements' by next to nothing, and Bi's in Bi₂Se₃ by over half.", "The remaining notes are on the crystal's structure and ground state.", "Without spin–orbit coupling, a narrow gap in r²SCAN+rVV10 of a compound of Sb, Te, Hg or Tl can be too wide as well as too narrow.", "With spin–orbit coupling a gap in r²SCAN+rVV10 is usually too narrow, so it needn't be nearer the real one than the gap without."], "values": {"sites": {"In": {"Vzz_1e21_V_per_m2": 0.61, "asymmetry": 0.0, "isotope": "115In", "quadrupole_coupling_size_MHz": 11.5, "highest_NQR_line_MHz": 1.91}, "Al": {"Vzz_1e21_V_per_m2": -0.21, "asymmetry": 0.0, "isotope": "27Al", "quadrupole_coupling_size_MHz": 0.742, "highest_NQR_line_MHz": 0.223}, "Sb1": {"Vzz_1e21_V_per_m2": 2.78, "asymmetry": 0.0, "Vzz_axis": "along c (towards a neighbouring In)", "isotope": "121Sb", "quadrupole_coupling_size_MHz": 36.5, "highest_NQR_line_MHz": 10.9}, "Sb2": {"Vzz_1e21_V_per_m2": -1.92, "asymmetry": 0.0, "Vzz_axis": "along c (towards a neighbouring Al)", "isotope": "121Sb", "quadrupole_coupling_size_MHz": 25.2, "highest_NQR_line_MHz": 7.55}}}, "structure": {"cell": {"a": 4.48, "c": 21.959}, "sites": [["In", "3a", 0, 0, 0], ["Al", "3a", 0, 0, 0.4989], ["Sb", "3a", 0, 0, 0.1285], ["Sb", "3a", 0, 0, 0.6199]], "relaxed_in": "r²SCAN+rVV10", "starting_structure": "a calculated one from the Alexandria database"}, "ground_state": {"method": "r²SCAN+rVV10", "program": "dft", "energy_above_hull_meV_per_atom": 15, "magnetic_order": "none"}, "notes_on_the_results": {"notes": ["By Löwdin's projections, Sb1's p orbital along the axis of Vzz holds 1.19 electrons, and the two across it 1.20 each on average; Sb2's p orbital along the axis of Vzz holds 1.19 electrons, and the two across it 1.19 each on average. These counts move charge from anions to cations, so they compare only between sites with like neighbours, and to about 0.03 electron. In our tests an imbalance of under 0.2 electron followed the gradient poorly.", "The remaining notes are on the crystal's structure and ground state.", "The crystal lies 15 meV per atom above another structure of this formula, one from Alexandria in space group I-42d."]}, "run_times": {"this_property": ["r²SCAN+rVV10 single point with electric field gradients (4 atoms, 338 k-points): 9 s on 4 vCPUs (AMD EPYC).", "r²SCAN+rVV10 single point (4 atoms, 338 k-points): 12 s on 4 vCPUs (AMD EPYC).", "Together these used 84 vCPU-seconds."]}}